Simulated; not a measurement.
{"formula": "CoSCl", "space_group": "Pmmn", "property": "orbital make-up of the electronic states", "method": {"name": "r²SCAN+rVV10, with Löwdin's projections of the states", "program": "our DFT code", "known_error": "In our tests on 61 crystals, our DFT code and VASP agreed within 0.05 eV on a centre and 1 point on a share nine times in ten, but another choice of orbitals often changes a share by 10 to 60% of itself, and typically moves a centre by 0.1 eV, or by 0.3 for an early metal's d and 0.7 for a metal's p."}, "notes": ["Our DFT code projects the states on free atoms' orbitals, made orthogonal by Löwdin's method, and our own script averages over energy, so counts and shares are approximate.", "A shell's centre is the mean energy of the middle 80% of its filled states, over all its element's atoms, and its marks are the means around their 10% and 90% points. Its count includes its share of the bonds, so a formally empty shell has one too.", "Energies are from the valence-band top, and states are counted down to −12 eV, or −17 for S 3p and Cl 3p. A shell may have gaps between its marks, so its centre is a mean and needn't be a level. Weight in a distant band can pull a mark far out, and the centre too.", "The shares of the highest filled and the lowest empty state are means over any states that are degenerate with them. Those within 0.3 eV can differ, since a flatter band nearby can outweigh that state.", "The rest of the states lies in shells that aren't named, such as most elements' outer s, or in no orbital, as between the atoms. Most metals' empty p shells aren't projected on, so their neighbours' counts and shares take in part of that weight."], "caution": "The crystal's structure or ground state is in some doubt; see the notes after the results.", "structure": {"origin_choice": 2, "cell": {"a": 3.279, "b": 4.427, "c": 7.29}, "sites": [["Co", "2a", 0.25, 0.25, 0.1339], ["S", "2b", 0.25, 0.75, 0.0691], ["Cl", "2b", 0.25, 0.75, 0.6516]], "relaxed_in": "r²SCAN+rVV10", "starting_structure": "a calculated one, made by putting other elements into a structure from the Materials Project or the Crystallography Open Database and relaxing it with the learned potential PET-OMat"}, "values": {"filled_shells": {"Co 3d": {"electrons_per_atom": 7.6, "centre_eV": -1.97, "lower_mark_eV": -4.6, "upper_mark_eV": -0.8}, "S 3p": {"electrons_per_atom": 4.4, "centre_eV": -4.27, "lower_mark_eV": null, "upper_mark_eV": -1.4}, "Cl 3p": {"electrons_per_atom": 5.4, "centre_eV": -3.36, "lower_mark_eV": -5.3, "upper_mark_eV": -1.0}}, "shares_within_0.3_eV_of_the_valence_band_top_percent": {"Co 3d": 44, "Cl 3p": 29, "S 3p": 25, "the rest": 2}, "shares_within_0.3_eV_of_the_conduction_band_bottom_percent": {"Co 3d": 75, "S 3p": 10, "Cl 3p": 8, "the rest": 8}, "shares_of_the_highest_filled_state_percent": {"S 3p": 51, "Cl 3p": 28, "Co 3d": 20, "the rest": 1}, "shares_of_the_lowest_empty_state_percent": {"Co 3d": 81, "Cl 3p": 5, "S 3p": 4, "the rest": 10}}, "ground_state": {"method": "r²SCAN+rVV10", "program": "our DFT code", "energy_above_hull_meV_per_atom": 83, "magnetic_order": "none"}, "notes_on_the_results": {"notes": ["Part of S 3p lies far down, among the s bands, which pull its lower mark down to −6.8 eV, so that isn't given as a value.", "The remaining notes are on the crystal's structure and ground state.", "Another structure of this formula, one from OQMD in space group C2/m, lies 11 meV per atom below the crystal.", "In r²SCAN+rVV10, a gap as narrow as this crystal's is often half the real one, or less."]}, "run_times": {"this_property": ["Our DFT code, r²SCAN+rVV10 single point with density of states (6 atoms, 252 k-points, 1,768-point k-mesh for the density of states): 7 s on 16 vCPUs (AMD EPYC)."]}}